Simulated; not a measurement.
{"formula": "BaAu2Sb2", "space_group": "P4/nmm", "property": "Mössbauer parameters", "of": {"nucleus": "121Sb"}, "method": {"name": "r²SCAN+rVV10", "program": "dft", "known_error": "In our tests its isomer shifts missed 16 measured ones by 0.5 mm/s on average, and its quadrupole couplings missed 83 measured ones of various elements, three of them Sb's, by 10% in the median."}, "notes": ["The parameters are for atoms at rest. Velocities are for the γ ray of 37.13 keV. The coupling is eQVzz, for the ground level's tabulated quadrupole moment Q of −543 mb (Stone, IAEA, INDC(NDS)-0833, 2021). A site's number counts its element's sites in the structure's order.", "The isomer shift is against InSb, from the density at the nucleus by a straight line that is fitted to the measured shifts of 16 sites. In our tests that line put InSb itself at +0.47 mm/s, and not at zero. How well it ranks similar crystals hasn't been tested.", "Spin–orbit coupling is left out, which can move the gradients at and beside Au and Sb. In our tests it moved some heavy elements' by next to nothing, and Bi's in Bi₂Se₃ by over half."], "values": {"sites": {"Sb1": {"isomer_shift_mm_per_s": -1.91, "quadrupole_coupling_mm_per_s": 10.03, "Vzz_1e21_V_per_m2": -22.9, "asymmetry": 0, "Vzz_axis": "along c"}, "Sb2": {"isomer_shift_mm_per_s": 0.44, "quadrupole_coupling_mm_per_s": -0.54, "Vzz_1e21_V_per_m2": 1.24, "asymmetry": 0, "Vzz_axis": "along c (towards a neighbouring Au)"}}, "mean_isomer_shift_mm_per_s": -0.73}, "structure": {"origin_choice": 2, "cell": {"a": 4.922, "c": 10.891}, "sites": [["Ba", "2c", 0.25, 0.25, 0.2407], ["Au", "2a", 0.75, 0.25, 0], ["Au", "2c", 0.25, 0.25, 0.6261], ["Sb", "2b", 0.75, 0.25, 0.5], ["Sb", "2c", 0.25, 0.25, 0.8741]], "relaxed_in": "r²SCAN+rVV10", "starting_structure": "a calculated one from the Open Quantum Materials Database"}, "ground_state": {"method": "r²SCAN+rVV10", "program": "dft", "energy_above_hull_meV_per_atom": 0, "magnetic_order": "none"}, "notes_on_the_results": {"notes": ["By Löwdin's projections, Sb1's valence shell holds 1.75 s and 3.50 p electrons, of which the p orbital along the axis of Vzz holds 1.32 electrons, and the two across it 1.09 each on average; Sb2's valence shell holds 1.65 s and 3.73 p electrons, of which the p orbital along the axis of Vzz holds 1.23 electrons, and the two across it 1.25 each on average. These counts move charge from anions to cations, so they compare only between sites with like neighbours, and to about 0.03 electron. In our tests such counts followed large changes of a gradient, but not always those of about 10%. In a few test crystals an s electron was worth about −19 mm/s of shift, and a p electron +1."]}, "run_times": {"this_property": ["r²SCAN+rVV10 single point with electric field gradients, 2 runs (10 atoms): 14 s (648 k-points) and 18 s (1,440 k-points) on 16 vCPUs (AMD EPYC).", "r²SCAN+rVV10 single point (10 atoms, 384 k-points): 39 s on 4 vCPUs (AMD EPYC).", "Together these used 11 vCPU-minutes."]}}